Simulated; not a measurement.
{"formula": "Ti2AsTe2", "space_group": "R-3m", "property": "relaxed structure and formation energy", "method": {"name": "r²SCAN+rVV10", "program": "dft", "known_error": "On layered crystals in our tests, it missed measured formation enthalpies by 0.08 eV per atom and volumes by 1.9% on average. Its competing phases and elements may have used one too. Put on one zero, their energies agreed within 0.13 meV per atom in nine of ten, but about one magnetic run in fifty ended in another state."}, "notes": ["A learned potential took the relaxation's first steps, and DFT finished it. No distortion of lower symmetry was looked for, except any that an order of spins or orbitals brings, so the crystal may be unstable against one.", "The values with spin–orbit coupling rest on a further run, with no atom moved. All the others leave it out.", "The hull is built from a list of measured and predicted phases of these elements, in the same method. Most of those were relaxed by a learned potential and then loosely by DFT, which in a few left the potential's cell as it was.", "In our tests the cohesive energies of 22 transition metals missed by 0.4 eV per atom on average, and a compound carries its elements' errors in proportion.", "The states at the Fermi level are averaged over about 0.1 eV.", "The formation energy is relative to ω-Ti (lower in r²SCAN+rVV10 than its usual form), grey As and trigonal Te.", "Our list of phases has no other structure of this formula, so none was compared."], "values": {"formation_energy_eV_per_atom": -0.936, "energy_above_hull_meV_per_atom": 0, "cohesive_energy_eV_per_atom": 4.52, "band_gap_eV": 0.0, "states_at_fermi_level_per_eV_per_atom": 0.45, "unenhanced_sommerfeld_coefficient_mJ_per_K2_per_mol_of_atoms": 1.07, "density_g_per_cm3": 6.14, "volume_Å3_per_atom": 23.03, "magnetic_order": "none", "formation_energy_with_spin_orbit_eV_per_atom": -0.933, "band_gap_with_spin_orbit_eV": 0.0, "states_at_fermi_level_with_spin_orbit_per_eV_per_atom": 0.46, "dimensions_of_bonding": 2, "is_polar": false, "nearest_neighbours_Å": {"Ti–As": 2.57, "Ti–Te": 2.77}, "neighbours": {"Ti": "3 As at 2.57 Å and 3 Te at 2.77 Å [TiAs₃Te₃ octahedron, angles 84 to 93°]", "As": "6 Ti at 2.57 Å", "Te": "3 Ti at 2.77 Å"}, "shortest_distances_of_other_pairs_Å": {"Ti–Ti": 3.55}, "lowest_mixture_of_other_formulas": [{"formula": "TiTe2", "space_group": "P-3m1", "share_of_atoms": 0.6, "formation_energy_eV_per_atom": -0.83, "structure_is_from": "the Materials Project"}, {"formula": "TiAs", "space_group": "P6_3/mmc", "share_of_atoms": 0.4, "formation_energy_eV_per_atom": -1.082, "structure_is_from": "the Materials Project"}], "energy_above_that_mixture_meV_per_atom": -4}, "structure": {"cell": {"a": 3.713, "c": 28.931}, "sites": [["Ti", "6c", 0, 0, 0.3822], ["As", "3a", 0, 0, 0], ["Te", "6c", 0, 0, 0.2238]], "relaxed_in": "r²SCAN+rVV10", "before_relaxation": {"source": "a calculated one, made by putting other elements into a structure from the Materials Project or the Crystallography Open Database and relaxing it with the learned potential PET-OMat", "space_group": "R-3m", "cell": {"a": 3.735, "c": 30.108}, "sites": [["Ti", "6c", 0, 0, 0.3803], ["As", "3a", 0, 0, 0], ["Te", "6c", 0, 0, 0.2276]]}}, "notes_on_the_results": {"notes": ["Through its 3 As and 3 Te, Ti shares edges with 9 Ti, and corners with 3 Ti (Ti–As–Ti 180°).", "The strongest bonds, judged by their lengths, form layers, and the shortest contact between those is Te–Te at 3.94 Å.", "No lower state came from starting with parallel or opposed spins."]}, "run_times": {"relaxation_and_ground_state": ["r²SCAN+rVV10 single point, 11 runs: from 4 s (5 atoms, 392 k-points, light settings) to 32 s (10 atoms, 196 k-points, spin-polarised, light settings) on 4 vCPUs, summing to 2.1 min.", "r²SCAN+rVV10 relaxation, 2 runs (5 atoms): 13 s (432 k-points, 7 steps) and 26 s (784 k-points, 5 steps) on 4 vCPUs (Intel Xeon).", "r²SCAN+rVV10 single point with band energies (5 atoms, 432 k-points, bands at 208 k-points): 14 s on 4 vCPUs (Intel Xeon 6975P-C).", "r²SCAN+rVV10 single point with density of states (5 atoms, 169 k-points, 1,352-point k-mesh for the density of states): 5 s on 4 vCPUs (AMD EPYC 9R45).", "r²SCAN+rVV10+SOC single point with density of states (5 atoms, 169 k-points, 1,352-point k-mesh for the density of states): 18 s on 16 vCPUs (Intel Xeon).", "Together these used 17 vCPU-minutes."]}}